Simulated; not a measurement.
{"formula": "KSbTe2S6", "space_group": "R3", "property": "spin–orbit splittings at the band edges", "method": {"name": "r²SCAN with spin–orbit coupling", "program": "dft", "known_error": "In our tests on 11 semiconductors with no atom heavier than tellurium, r²SCAN's split-off energies were typically 5% under the measured ones (in Carrier and Wei, arXiv:cond-mat/0403409), while its gaps are usually too narrow, and its spin splittings have had only one test against measurement (Sakano et al., arXiv:1205.3005)."}, "notes": ["The bands, and so the gap, were made self-consistent with spin–orbit coupling, with no atom moved.", "Coordinates of k are in the reciprocal axes of the conventional cell.", "The remaining notes are on the crystal's structure and ground state.", "The gap in r²SCAN+rVV10 is typically 20 to 30% too narrow, by our tests.", "With spin–orbit coupling a gap in r²SCAN+rVV10 is usually too narrow, so it needn't be nearer the real one than the gap without."], "structure": {"cell": {"a": 6.855, "c": 21.112}, "sites": [["K", "3a", 0, 0, 0], ["Sb", "3a", 0, 0, 0.4704], ["Te", "3a", 0, 0, 0.26], ["Te", "3a", 0, 0, 0.7893], ["S", "9b", 0.0043, 0.4313, 0.0604], ["S", "9b", 0.0287, 0.691, 0.8835]], "relaxed_in": "r²SCAN+rVV10", "starting_structure": "a calculated one from the Alexandria database"}, "values": {"r²SCAN_gap_without_the_coupling_eV": 1.26, "r²SCAN_gap_with_the_coupling_eV": 1.11, "valence_top_at": "near k = (0.03, 0, 0.03)", "conduction_bottom_at": "near k = (0.01, 0.1, 0.44)", "valence_spin_splitting_meV": 20, "valence_spin_splitting_coefficient_α_eV_Å": 0.34, "conduction_spin_splitting_meV": 240, "conduction_spin_splitting_coefficient_α_eV_Å": 1.2}, "ground_state": {"method": "r²SCAN+rVV10", "program": "dft", "energy_above_hull_meV_per_atom": 59, "magnetic_order": "none"}, "notes_on_the_results": {"notes": ["Without the coupling, neither edge is a threefold level that lies clear of the other bands, so no split-off energy is given.", "Spins at the valence edge: the band's two branches lie 20 meV apart. The edge lies 0.031 Å⁻¹ from Γ, where time reversal makes them meet, and 5.0 meV higher than the band there. Near Γ they part by 2αk, with a linear coefficient α of 0.34 eV Å across [0 0 1] and next to nothing along it. The spins circle round the point at right angles to k, in Rashba's pattern. Their component along any one axis makes up at most 50% of their squared length, with each direction of k weighted by its splitting squared. Rashba's pattern makes up 95% of the spins' squared length, with the same weights.", "Spins at the conduction edge: the band's two branches lie 241 meV apart. The edge lies 0.171 Å⁻¹ from Γ, where time reversal makes them meet, and 102 meV lower than the band there. Near Γ they part by 2αk, with a linear coefficient α of 1.19 eV Å along [0 0 1] and 0.91 across it. The spins circle round the point at right angles to k, in Rashba's pattern. Their component along any one axis makes up at most 48% of their squared length, with each direction of k weighted by its splitting squared. Rashba's pattern makes up 86% of the spins' squared length, with the same weights."]}, "run_times": {"this_property": ["r²SCAN single point, 2 runs (10 atoms): 9 s (50 k-points) and 30 s (196 k-points) on 4 vCPUs (Intel Xeon).", "r²SCAN single point with band energies, 2 runs (10 atoms, 50 k-points): 20 s (bands at 23 k-points) and 28 s (bands at 37 k-points) on 4 vCPUs (Intel Xeon).", "r²SCAN+SOC single point with band energies (10 atoms, 50 k-points, with a search for the band edges over many further k-points): 31 s on 16 vCPUs (Intel Xeon).", "Together these used 14 vCPU-minutes."]}}